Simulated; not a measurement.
{"formula": "Li3La2NpSe6", "space_group": "C2/m", "property": "effective masses", "method": {"name": "r²SCAN+rVV10 without spin–orbit coupling or phonons, as the bare bands' conductivity masses, averaged over each edge's carriers at 300 K", "program": "The DFT code and BoltzTraP2 26.3.1"}, "notes": ["A carrier's mass is the harmonic mean over directions.", "The distance to the next band is the least at one k-point, among the states within 0.1 eV of the edge.", "The masses are averaged over magnetic domains.", "The moments are held in their order, which a real crystal may have lost at 300 K. Another order, even of nearly the same energy, can halve or double a heavy mass.", "In reality an actinide's 5f bands are much changed by spin–orbit coupling and by correlation, which are left out, so the figures for any edge that is made of them are only a rough guide.", "The remaining notes are on the crystal's structure and ground state.", "A partly filled 5f shell has several states in r²SCAN, and a calculation can end in one that is up to 0.1 eV per atom above the lowest, with another gap and another ranking of the magnetic orders.", "The ground state's moments on neptunium are the spins alone, without the orbital moments that spin–orbit coupling brings. The real moments on neptunium, and their order, may be quite different, or they may vanish.", "r²SCAN puts the filled 5f levels of neptunium too high and the empty ones too low, so the real gap may be much wider than r²SCAN's.", "With spin–orbit coupling a gap in r²SCAN+rVV10 is usually too narrow, so it needn't be nearer the real one than the gap without.", "r²SCAN+rVV10 can choose the wrong magnetic order, or give one to a crystal that really has none."], "caution": "Some of these results are doubtful; see the notes after them.", "structure": {"cell": {"a": 7.353, "b": 12.75, "c": 6.886, "beta": 110.73}, "sites": [["Li", "2a", 0, 0, 0], ["Li", "4g", 0, 0.3391, 0], ["La", "4h", 0, 0.1671, 0.5], ["Np", "2d", 0, 0.5, 0.5], ["Se", "4i", 0.2584, 0, 0.7595], ["Se", "8j", 0.2503, 0.3364, 0.7613]], "relaxed_in": "r²SCAN+rVV10", "starting_structure": "a calculated one from the Alexandria database"}, "values": {"electron_mass_mₑ": 0.51, "electron_masses_by_direction_mₑ": {"along b": 0.51, "along [10−1]": 0.51, "at 4° from [101]": 0.52}, "electron_density_of_states_mass_mₑ": 1.2, "effective_density_of_conduction_states_at_300_K_per_cm3": 3.3e+19, "distance_to_the_next_conduction_band_of_its_spin_eV": 0.37, "hole_mass_mₑ": 7.2, "hole_masses_by_direction_mₑ": {"at 12° from a": 4.8, "along b": 8.2, "at 12° from the normal to the ab plane": 12}, "hole_density_of_states_mass_mₑ": 5.1, "effective_density_of_valence_states_at_300_K_per_cm3": 2.9e+20, "distance_to_the_next_valence_band_of_its_spin_eV": 0.0}, "ground_state": {"method": "r²SCAN+rVV10", "program": "dft", "energy_above_hull_meV_per_atom": 32, "magnetic_order": "antiferromagnetic"}, "notes_on_the_results": {"notes": ["The magnetic cell is twice as large as the crystal's primitive cell. That folds the bands, so the next band can be the same one, brought from another wavevector.", "The remaining notes are on the crystal's structure and ground state.", "The ground state's band edges weren't searched for again with spin–orbit coupling, so its gap with that may be too wide."], "on_the_method": {"known_error": "We have no test on magnets or on bands as narrow as its holes', whose masses depend strongly on the functional, and whose real carriers often hop as small polarons."}}, "run_times": {"this_property": ["r²SCAN+rVV10 single point with band energies, 6 runs (24 atoms, 80 k-points, spin-polarised): from 3.4 min (bands at 54 k-points) to 11 min (bands at 292 k-points) on 16 vCPUs (Intel Xeon), summing to 43 min.", "BoltzTraP2, band interpolation and Boltzmann transport (24 atoms, 14 bands, 624 irreducible k-points): 30 s on 4 vCPUs (AMD EPYC).", "Together these used 11 vCPU-hours."]}}